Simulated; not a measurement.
{"formula": "Sc2VNi9", "space_group": "P4/mmm", "property": "optical response and colour of a metal", "method": {"name": "r²SCAN", "program": "dft", "known_error": "In our tests on 21 metals, its reflectance near 633 nm missed the measured one by 4 percentage points in the median, but by 19 to 28 in copper, TiN and AuAl₂, and in an earlier test by 38 in VN."}, "notes": ["The spectrum is that of independent particles, without local fields or spin–orbit coupling. The free electrons' damping isn't calculated, but taken as 0.1 eV. The transitions between bands are smeared by 0.1 eV, and their lifetimes, which would smooth peaks and dips, are left out.", "A reflectance is a flat surface's at normal incidence, and the colour is that of its mirror reflection in daylight. They and ε are means over polarisations. The film is free-standing and has that mean ε, and the sunlight is AM1.5G. The sphere is far smaller than the wavelength, and a value for a range is a mean over photon energy. The dip is the lowest clear local minimum from 390 to 750 nm, and its place is only rough.", "These are the figures of the magnetic order that is given, and can change much with that order. The plasma energy and colour can be far off if the moments are false.", "The lowest plasmon is taken as the first energy at which ε₁ rises through zero with an ε₂ under 2, or under 5 if that zero is sharp. The strongest peak of energy loss can lie far higher. Over 8 eV ε₁ often grazes zero, so the plasmon can be many eV wide, and another zero could have counted. Its energy hasn't been tested against measurement."], "caution": "The crystal's structure or ground state is in some doubt; see the notes after the results.", "structure": {"cell": {"a": 3.615, "c": 10.862}, "sites": [["Sc", "2g", 0, 0, 0.3311], ["V", "1a", 0, 0, 0], ["Ni", "1c", 0.5, 0.5, 0], ["Ni", "2e", 0, 0.5, 0.5], ["Ni", "2h", 0.5, 0.5, 0.3257], ["Ni", "4i", 0, 0.5, 0.1521]], "relaxed_in": "r²SCAN", "starting_structure": "a calculated one from the Alexandria database"}, "values": {"unscreened_plasma_energy_of_free_electrons_eV": 2.66, "polarisation_of_plasmon_and_onset": "none, as they are those of the mean ε", "lowest_plasmon_eV": 11.05, "interband_onset_eV": null, "reflectance_percent": {"450 nm": 63, "550 nm": 67, "633 nm": 61, "650 nm": 60}, "permittivity_at_633_nm": {"ε1": 8.0, "ε2": 37}, "dip_in_reflectance": {"wavelength_nm": 690, "reflectance_percent": 60}, "interband_ε2": {"0.5 eV": 13, "0.75 eV": 36, "1 eV": 42, "1.25 eV": 49, "1.5 eV": 54, "2 eV": 38, "3 eV": 20, "5 eV": 8.4}, "colour_CIELAB": {"L*": 84, "a*": -4, "b*": 2, "C*": 4}, "sunlight_absorbed_by_an_opaque_piece_percent": 37, "daylight_through_a_10_nm_film_percent": 10, "width_of_hyperbolic_range_eV": 0.0, "absorption_of_a_small_sphere_in_water_um2_per_um3": {"400 to 700 nm": 9.1, "700 to 1350 nm": 2.6}, "mean_interband_ε2_from_800_to_2500_nm": 41}, "ground_state": {"method": "r²SCAN", "program": "dft", "energy_above_hull_meV_per_atom": 11, "magnetic_order": "ferromagnetic", "kind_of_order_is_decided_in_this_method": false}, "notes_on_the_results": {"notes": ["The free electrons' plasma energy is 2.66 eV (2.7 across c and 2.6 along c). The mean ε₁ first rises through zero at 0.37 eV, but with an ε₂ of 25 that is too damped to count as a plasmon. The lowest zero that is sharp, or has little loss, is the plasmon at 11.05 eV.", "Up to 8 eV, the mean ε₂ of the transitions between bands has a local peak of 57 at 1.4 eV. It is already over 1 at 0.3 eV, the lowest energy that is looked at, so no onset is given. A clear window, in which it stays under 1 just above the plasmon, is looked for only where the plasmon lies under 5 eV.", "The absorption of a small sphere of it in water has no strong, clear peak between 0.5 and 5 eV, but rises to 63 μm² per μm³ by 5 eV. The sphere's plasmon needs ε₁ near −3.5 and a small ε₂.", "From 2.14 eV to 2.21 eV, ε₁ is negative for one polarisation and positive for another. But to count as hyperbolic it has to be larger in size than ε₂ in both, and no such range is 0.05 eV wide. Within that stretch it comes nearest at 2.18 eV, where ε is −3.3 + 41i across c and 2.8 + 44i along c.", "The remaining notes are on the crystal's structure and ground state.", "The magnetic order is undecided, since the lowest states are too close to rank with confidence. DFT often gives a metal weak moments that the real one lacks, so this one's may not be real."]}, "run_times": {"this_property": ["r²SCAN single point with independent-particle optics (12 atoms, 588 k-points, 147-point k-mesh for the optics, 206 bands, k·p interpolation between the k-points, spin-polarised): 1.9 min on 16 vCPUs (Intel Xeon)."]}}